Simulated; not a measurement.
{"material": "amorphous SiO₂/largely crystalline HfO₂ with an oxide layer of 50% Pm and 50% Zr, at 3.6×10¹⁴ cations/cm²", "family": "thinner and thicker dipole layers between amorphous silica and largely crystalline hafnia", "design": {"dopant": "Pm", "codopant": "Zr", "share": 50, "cations": 4}, "added_cations_1e14_per_cm2": {"Pm": 1.81, "Zr": 1.81}, "method": "Learned potentials made this structure. NEP89 quenched the two films, and PET-MAD relaxed them, and then, with every mass set to 25 u, melted the middle of the stack at 5000 K, held it at 3200 K for 4.5 ps, cooled it to 1400 K in 9 ps and then to 100 K, and relaxed it. r²SCAN in our DFT code at 500 eV (PAW, Γ point, dipole correction) then relaxed it for up to 12 steps, towards 0.12 eV/Å. Atoms tagged 0 stayed where the potentials put them, and those tagged 2 moved as one body. The undoped stacks' and crystalline oxides' values were calculated beforehand in our DFT code, with the same PAW files. A threshold shift is the vacuum step of a blank, which is the same stack with a layer of HfO₂, less this stack's. The learned potential is poor for open 4f shells, so it melted La in place of Pm, and only the DFT relaxation tells the two apart. There Pm is trivalent, with its 4f electrons held in the core, so their levels are left out of the gap. The blank's layer has as many cations as this one. What HSE06 adds to the blank is taken from a blank with eight. No cell was tested for whether bonds still join the silica to the hafnia.", "check_against_measurements": "At this dose the method failed its check. With La, Al and Y, mean shifts from the blank were 0.165 V off, where predicting no shift gives 0.166, though the three came out in the measured order. From the stack with no layer, which wasn't the check's zero, they were 0.05 V off. The measured values were interpolated or scaled from other doses, and the other elements and quantities are unchecked at this one. No measured shift was compared for Pm. No measured shift was compared for Zr.", "limits": "There is no silicon channel, gate metal or fixed charge, and the layer was put at the interface by hand. The potentials have no explicit long-range electrostatics. PET-MAD's energies favour large dipoles more than r²SCAN's do, so it probably exaggerates differences between layers. The slab's free faces can set its gap. The melt's height is fixed by an assumed volume for each oxide, which the added thickness mostly repeats.", "note": "This is one small glass. Its step scatters from glass to glass by 0.6 to 1.2 V, depending on the layer, so only the mean of many is a prediction. A state's shares are as our DFT code divides it among the atoms, and another division would give other shares.", "caution": "Some of these results are doubtful; see the notes after them.", "zero_of_the_shifts": "The blank only adds HfO₂ to HfO₂, which should shift nothing, yet its vacuum step lies 0.21 ± 0.05 V from that of the stack with no layer, for an unknown cause. So the zero of these shifts is unsure by about that much, and those from the blank were mostly more negative than the measured ones.", "threshold_shift_of_all_cells_V": {"mean": -0.258, "standard_error": 0.069, "cells": 127, "mean_from_the_stack_with_no_layer": -0.045}, "r2SCAN": {"vacuum_step_hafnia_less_silica_eV": -0.781, "slab_gap_eV": 4.162, "highest_filled_state_shares": {"Si": 0.0, "O": 0.93, "Hf": 0.06, "Pm": 0.0, "Zr": 0.0}, "lowest_empty_state_shares": {"Si": 0.01, "O": 0.35, "Hf": 0.15, "Pm": 0.01, "Zr": 0.47}, "threshold_shift_V": -0.764, "largest_force_left_eV_per_angstrom": 0.051, "dopants": {"Pm": {"effective_coordination_number": 4.23, "oxygen_bond_angstrom": 2.296, "share_of_its_oxygens_on_Si": 0.9, "share_of_its_oxygens_on_Hf": 0.3}, "Zr": {"effective_coordination_number": 5.33, "oxygen_bond_angstrom": 2.08, "share_of_its_oxygens_on_Si": 0.18, "share_of_its_oxygens_on_Hf": 0.91}}, "Si_O_Si_bridges": 40, "oxygens_on_one_Si": 16, "O_O_bonds": 0}, "structure_from_the_learned_potentials": {"cell_angstrom": [10.5, 10.5, 28.0], "elements": "Si O Si Si Si O O O O Si O O Si O O O O O Si O O Si O O Si Si O Si O Si O O O O Si O O Si O Si O O O Si Si O Si Si Si O Si O O O Si O O O O O O O O Si O O O O O Si O O O Hf Hf Hf Hf Hf Hf O Hf O Hf O O O O O Hf Hf O O O O Hf O O O Hf O O O O O Hf O O O O Hf Hf Hf Hf O O O O O O O O Hf O Hf O O O Hf O O O O Hf O O O O Hf O Hf O O Hf O O Pm Pm O O O Zr Zr O O O", "tags": "11110110001110111110001100100110001001000111100100111100011001000011011112122121111121212221122221111212121121221211221111211221112211222222122211111111111", "positions_angstrom": [[7.884, 9.207, 13.298], [8.81, 10.003, 12.22], [5.852, 6.678, 11.115], [2.62, 7.833, 9.375], [8.864, 7.868, 6.394], [0.097, 1.458, 11.578], [8.504, 2.575, 15.31], [5.533, 2.681, 6.731], [7.373, 4.471, 6.091], [2.384, 2.802, 8.947], [0.301, 6.933, 12.707], [9.225, 3.511, 10.29], [3.472, 4.982, 14.927], [10.433, 10.126, 8.622], [3.216, 9.351, 9.43], [8.622, 1.059, 9.78], [8.123, 5.732, 9.711], [3.248, 1.595, 9.681], [8.241, 7.322, 9.475], [9.747, 3.645, 5.442], [7.304, 3.575, 8.535], [9.928, 2.061, 5.822], [6.342, 6.022, 12.47], [6.365, 9.717, 12.876], [4.35, 5.27, 8.851], [6.373, 3.944, 7.242], [1.856, 7.343, 10.736], [0.784, 9.171, 7.61], [3.167, 4.187, 8.732], [7.968, 3.484, 14.12], [0.373, 4.024, 12.279], [6.188, 0.344, 5.712], [8.029, 0.079, 7.558], [1.421, 7.861, 8.295], [0.081, 2.997, 11.093], [2.064, 2.247, 7.483], [4.922, 0.519, 8.065], [5.156, 2.813, 13.826], [10.311, 8.581, 6.473], [8.949, 4.845, 6.224], [3.718, 6.763, 8.93], [2.159, 5.728, 14.266], [3.135, 4.527, 16.461], [8.634, 4.373, 9.082], [4.083, 0.224, 9.432], [1.906, 10.106, 6.927], [2.13, 1.106, 6.35], [10.354, 0.059, 12.324], [5.07, 1.144, 6.565], [5.334, 5.141, 7.582], [4.987, 9.464, 11.997], [4.754, 7.87, 11.55], [5.149, 10.463, 10.668], [6.884, 7.712, 10.289], [7.746, 10.481, 5.952], [3.649, 1.097, 5.766], [9.071, 6.394, 5.719], [5.266, 5.399, 10.217], [0.719, 9.321, 11.682], [9.815, 1.931, 7.451], [0.899, 1.515, 5.352], [8.038, 7.655, 13.564], [9.45, 4.824, 7.781], [9.256, 0.728, 8.39], [8.181, 7.773, 7.879], [7.981, 8.925, 5.512], [8.626, 5.013, 14.252], [8.171, 2.751, 12.723], [8.751, 1.072, 5.235], [0.344, 7.755, 11.321], [9.626, 7.723, 10.247], [1.147, 3.131, 9.884], [1.61, 6.545, 19.102], [6.99, 9.176, 22.336], [6.695, 6.3, 14.44], [8.74, 6.592, 21.237], [5.238, 1.34, 21.234], [3.544, 5.245, 18.51], [5.238, 6.59, 21.238], [5.076, 4.094, 18.541], [1.497, 7.637, 17.274], [1.936, 4.029, 18.614], [8.736, 2.19, 17.2], [3.778, 3.578, 14.179], [1.737, 10.471, 22.706], [4.915, 9.837, 17.092], [10.493, 5.184, 20.758], [1.269, 8.552, 15.4], [10.489, 9.179, 22.337], [1.738, 6.59, 21.242], [10.486, 10.433, 20.753], [0.003, 0.87, 16.817], [10.281, 3.357, 17.701], [3.487, 10.428, 20.75], [10.489, 3.927, 22.339], [6.99, 2.454, 20.947], [1.736, 2.777, 22.762], [5.396, 1.446, 14.68], [6.831, 5.106, 18.565], [0.824, 3.565, 15.128], [10.166, 8.849, 17.458], [8.74, 8.028, 22.764], [7.635, 3.391, 18.172], [5.238, 10.469, 22.707], [0.231, 10.381, 18.673], [10.49, 7.709, 20.947], [6.646, 6.044, 16.671], [0.366, 6.054, 16.844], [8.737, 10.47, 22.711], [0.039, 5.162, 18.604], [8.74, 1.341, 21.236], [3.489, 9.177, 22.335], [6.859, 10.418, 18.666], [1.739, 8.03, 22.765], [6.926, 8.559, 18.254], [3.46, 7.049, 17.198], [6.991, 10.427, 20.751], [3.488, 7.703, 20.949], [2.055, 9.363, 18.314], [5.225, 0.995, 19.135], [2.965, 1.512, 16.848], [3.434, 0.384, 18.344], [10.488, 2.461, 20.944], [1.685, 3.012, 16.849], [8.735, 5.99, 19.072], [6.99, 7.703, 20.948], [8.736, 5.219, 22.708], [0.249, 4.993, 13.96], [8.787, 0.81, 18.991], [8.163, 9.924, 14.764], [5.239, 2.777, 22.761], [3.485, 5.176, 20.755], [6.111, 10.321, 15.468], [5.251, 6.569, 19.07], [6.986, 5.177, 20.753], [3.488, 2.454, 20.947], [5.237, 5.218, 22.711], [3.487, 3.925, 22.338], [8.74, 2.778, 22.764], [1.736, 1.342, 21.233], [5.264, 2.524, 12.274], [5.239, 8.028, 22.762], [6.989, 3.925, 22.336], [1.739, 5.22, 22.718], [0.289, 0.119, 13.866], [6.994, 2.015, 10.975], [2.512, 7.968, 13.507], [6.011, 8.234, 15.255], [7.295, 0.653, 16.844], [6.368, 3.895, 14.346], [10.16, 9.824, 15.585], [5.462, 7.669, 17.208], [1.672, 1.235, 19.124], [3.76, 9.765, 12.946], [4.625, 6.088, 14.672]]}, "structure_after_r2SCAN": {"cell_angstrom": [10.5, 10.5, 28.0], "elements": "Si O Si Si Si O O O O Si O O Si O O O O O Si O O Si O O Si Si O Si O Si O O O O Si O O Si O Si O O O Si Si O Si Si Si O Si O O O Si O O O O O O O O Si O O O O O Si O O O Hf Hf Hf Hf Hf Hf O Hf O Hf O O O O O Hf Hf O O O O Hf O O O Hf O O O O O Hf O O O O Hf Hf Hf Hf O O O O O O O O Hf O Hf O O O Hf O O O O Hf O O O O Hf O Hf O O Hf O O Pm Pm O O O Zr Zr O O O", "tags": "11110110001110111110001100100110001001000111100100111100011001000011011112122121111121212221122221111212121121221211221111211221112211222222122211111111111", "positions_angstrom": [[7.85, 9.402, 13.316], [8.771, 10.228, 12.218], [5.817, 6.771, 11.065], [2.633, 7.85, 9.362], [8.864, 7.868, 6.394], [0.118, 1.611, 11.622], [8.426, 2.852, 15.302], [5.533, 2.681, 6.731], [7.373, 4.471, 6.091], [2.384, 2.802, 8.947], [0.241, 7.156, 12.677], [9.233, 3.56, 10.286], [3.472, 5.253, 14.827], [10.433, 10.126, 8.622], [3.216, 9.371, 9.398], [8.618, 1.115, 9.765], [8.123, 5.763, 9.716], [3.209, 1.59, 9.687], [8.215, 7.341, 9.457], [9.747, 3.645, 5.442], [7.304, 3.575, 8.535], [9.928, 2.061, 5.822], [6.356, 6.277, 12.468], [6.38, 9.854, 12.711], [4.35, 5.27, 8.851], [6.373, 3.944, 7.242], [1.836, 7.439, 10.733], [0.784, 9.171, 7.61], [3.167, 4.187, 8.732], [7.98, 3.712, 14.047], [0.421, 4.218, 12.193], [6.188, 0.344, 5.712], [8.029, 0.079, 7.558], [1.421, 7.861, 8.295], [0.09, 3.131, 11.07], [2.064, 2.247, 7.483], [4.922, 0.519, 8.065], [5.18, 3.117, 13.591], [10.311, 8.581, 6.473], [8.949, 4.845, 6.224], [3.718, 6.763, 8.93], [2.174, 6.04, 14.162], [3.089, 4.746, 16.337], [8.601, 4.382, 9.086], [4.068, 0.25, 9.416], [1.906, 10.106, 6.927], [2.13, 1.106, 6.35], [10.36, 0.193, 12.288], [5.07, 1.144, 6.565], [5.334, 5.141, 7.582], [4.929, 9.495, 11.972], [4.699, 7.955, 11.454], [5.096, 10.529, 10.681], [6.851, 7.777, 10.219], [7.746, 10.481, 5.952], [3.649, 1.097, 5.766], [9.071, 6.394, 5.719], [5.259, 5.465, 10.221], [0.677, 9.466, 11.572], [9.815, 1.931, 7.451], [0.899, 1.515, 5.352], [8.12, 7.886, 13.635], [9.45, 4.824, 7.781], [9.256, 0.728, 8.39], [8.181, 7.773, 7.879], [7.981, 8.925, 5.512], [8.66, 5.223, 14.155], [8.254, 2.868, 12.733], [8.751, 1.072, 5.235], [0.322, 7.884, 11.243], [9.589, 7.809, 10.212], [1.15, 3.176, 9.857], [1.446, 6.815, 19.038], [6.844, 9.478, 22.248], [6.708, 6.527, 14.425], [8.594, 6.894, 21.15], [5.092, 1.642, 21.147], [3.448, 5.513, 18.421], [5.092, 6.891, 21.151], [4.989, 4.392, 18.444], [1.364, 7.882, 17.257], [1.826, 4.328, 18.517], [8.611, 2.473, 17.176], [3.818, 3.922, 13.953], [1.591, 10.772, 22.618], [4.644, 10.066, 16.892], [10.347, 5.485, 20.67], [1.154, 8.774, 15.406], [10.343, 9.48, 22.249], [1.592, 6.892, 21.154], [10.339, 10.734, 20.665], [-0.155, 1.1, 16.742], [10.194, 3.614, 17.591], [3.341, 10.729, 20.663], [10.343, 4.228, 22.251], [6.844, 2.755, 20.859], [1.59, 3.078, 22.675], [5.362, 1.716, 14.436], [6.736, 5.438, 18.492], [0.803, 3.815, 15.018], [10.013, 9.103, 17.414], [8.594, 8.329, 22.676], [7.592, 3.732, 18.162], [5.092, 10.77, 22.62], [0.105, 10.655, 18.61], [10.344, 8.01, 20.859], [6.627, 6.346, 16.605], [0.228, 6.311, 16.773], [8.591, 10.771, 22.624], [-0.109, 5.411, 18.517], [8.594, 1.642, 21.149], [3.343, 9.478, 22.248], [6.731, 10.712, 18.599], [1.592, 8.332, 22.678], [6.701, 8.884, 18.11], [3.31, 7.301, 17.112], [6.845, 10.728, 20.664], [3.342, 8.004, 20.862], [1.9, 9.63, 18.261], [5.075, 1.244, 19.029], [2.848, 1.767, 16.749], [3.293, 0.633, 18.242], [10.342, 2.762, 20.856], [1.606, 3.294, 16.766], [8.618, 6.328, 19.004], [6.844, 8.005, 20.86], [8.59, 5.52, 22.621], [0.26, 5.23, 13.839], [8.649, 1.09, 18.912], [8.053, 10.245, 14.713], [5.093, 3.078, 22.673], [3.339, 5.477, 20.668], [5.938, 10.623, 15.398], [5.119, 6.877, 18.958], [6.84, 5.479, 20.665], [3.342, 2.755, 20.86], [5.091, 5.52, 22.623], [3.341, 4.227, 22.251], [8.594, 3.079, 22.677], [1.59, 1.644, 21.146], [5.404, 2.802, 12.055], [5.093, 8.329, 22.674], [6.843, 4.226, 22.249], [1.592, 5.521, 22.63], [0.325, 0.129, 13.814], [7.153, 1.592, 11.339], [2.224, 8.295, 13.526], [5.986, 8.538, 15.145], [7.07, 0.999, 16.78], [6.386, 4.153, 14.211], [10.013, 10.032, 15.569], [5.298, 7.927, 17.033], [1.532, 1.52, 19.021], [3.779, 9.809, 13.006], [4.657, 6.347, 14.75]]}, "notes_on_the_results": {"known_limit": "Where our DFT code holds a lanthanide's 4f shell in the core, it uses pslibrary's PAW files with an added f projector. That projector was set by agreement with VASP, so a repeat in VASP isn't wholly independent. "}, "run_times": ["melt and quench of 2 cells with the learned potential PET-MAD, 64 runs (155 atoms): 2,363 to 4,359 s each on 4 vCPUs (AMD EPYC, Intel Xeon).", "r²SCAN relaxation in our DFT code, 127 runs (155 atoms): 109 to 729 s each on 16 vCPUs (AMD EPYC, Intel Xeon).", "HSE06 single point in our DFT code, 4 runs (155 atoms): 402 to 594 s each on 16 vCPUs (AMD EPYC)."]}